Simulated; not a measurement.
{"material": "amorphous SiO₂/largely crystalline HfO₂ with an oxide layer of 75% Ge and 25% Ca", "family": "dipole layers between amorphous silica and largely crystalline hafnia", "design": {"dopant": "Ge", "codopant": "Ca", "share": 25}, "added_cations_1e14_per_cm2": {"Ca": 1.81, "Ge": 5.44}, "method": "Learned potentials made this structure. NEP89 quenched the two films, and PET-MAD relaxed them, and then, with every mass set to 25 u, melted the middle of the stack at 5000 K, held it at 3200 K for 4.5 ps, cooled it to 1400 K in 9 ps and then to 100 K, and relaxed it. r²SCAN at 500 eV (PAW, Γ point, dipole correction) then relaxed it for up to 12 steps, towards 0.12 eV/Å. Atoms tagged 0 stayed where the potentials put them, and those tagged 2 moved as one body. The undoped stacks' and crystalline oxides' values were calculated beforehand in the DFT code, with the same PAW files. A threshold shift is the vacuum step of a blank, which is the same stack with a layer of HfO₂, less this stack's.", "check_against_measurements": "This method missed its check: for six elements, differences between mean shifts were 0.32 V off, where 0.25 was allowed and predicting no change gives 0.44. That supports a large change's direction, and not its size. The other quantities are unchecked. No measured shift was compared for Ca. No measured shift was compared for Ge.", "limits": "There is no silicon channel, gate metal or fixed charge, and the layer was put at the interface by hand. The potentials have no explicit long-range electrostatics. PET-MAD's energies favour large dipoles more than r²SCAN's do, so it probably exaggerates differences between layers. The slab's free faces can set its gap. The melt's height is fixed by an assumed volume for each oxide, which the added thickness mostly repeats.", "note": "This is one small glass. Its step scatters from glass to glass by 0.6 to 1.2 V, depending on the layer, so only the mean of many is a prediction. A state's shares are as the DFT code divides it among the atoms, and another division would give other shares.", "zero_of_the_shifts": "The blank only adds HfO₂ to HfO₂, which should shift nothing, yet its vacuum step lies 0.26 ± 0.05 V from that of the stack with no layer, for an unknown cause. So the zero of these shifts is unsure by about that much, and those from the blank were mostly more negative than the measured ones. This layer's mean shift is negative from the blank and positive from the stack with no layer, so the calculation doesn't show which way it moves a threshold.", "threshold_shift_of_all_cells_V": {"mean": -0.26, "standard_error": 0.087, "cells": 128, "mean_from_the_stack_with_no_layer": 0.005}, "r2SCAN": {"vacuum_step_hafnia_less_silica_eV": 0.379, "slab_gap_eV": 3.116, "highest_filled_state_shares": {"Si": 0.0, "O": 0.95, "Hf": 0.05, "Ge": 0.0, "Ca": 0.0}, "lowest_empty_state_shares": {"Si": 0.32, "O": 0.63, "Hf": 0.01, "Ge": 0.04, "Ca": 0.01}, "threshold_shift_V": -1.539, "largest_force_left_eV_per_angstrom": 0.112, "dopants": {"Ca": {"effective_coordination_number": 5.09, "oxygen_bond_angstrom": 2.338, "share_of_its_oxygens_on_Si": 0.5, "share_of_its_oxygens_on_Hf": 0.5}, "Ge": {"effective_coordination_number": 4.12, "oxygen_bond_angstrom": 1.761, "share_of_its_oxygens_on_Si": 0.52, "share_of_its_oxygens_on_Hf": 0.35}}, "Si_O_Si_bridges": 37, "oxygens_on_one_Si": 21, "O_O_bonds": 0}, "structure_from_the_learned_potentials": {"cell_angstrom": [10.5, 10.5, 29.0], "elements": "Si Si O O Si O Si O Si Si O O O O O O Si O O Si O O Si O O O O O Si O O O O Si O O Si Si O O Si O Si Si O O Si Si O O O O O O Si O O O O O O O Si O O Si O Si Si O O Si O O O O O O Hf O Hf O O O Hf O O O O O O O Hf O O Hf O O O Hf O Hf Hf Hf Hf O Hf O Hf Hf O Hf O O O O O Hf O O Hf Hf O O Hf Hf O O O O O O O O O Hf Hf O O O Hf O Hf Hf O Ge Ge Ge O O O Ge O O Ge O Ca O Ca O Ge O O O O O", "tags": "0101000011100001110111100100111111100110000111000101011000111001111011102221111221112111112212221111212212212112212121122121211112111222112111121111111111111111111111", "positions_angstrom": [[4.026, 0.804, 6.037], [8.89, 4.686, 10.193], [7.85, 9.579, 5.191], [7.583, 3.906, 9.439], [6.425, 9.243, 5.948], [7.815, 1.216, 8.404], [9.622, 6.257, 5.866], [5.628, 2.714, 8.684], [4.585, 6.446, 11.324], [3.287, 2.279, 11.45], [9.71, 5.893, 13.755], [0.784, 2.546, 5.346], [5.471, 4.987, 5.397], [0.204, 5.222, 5.165], [9.85, 6.064, 7.484], [5.652, 6.017, 10.068], [7.001, 2.27, 9.353], [1.918, 10.059, 9.502], [6.724, 6.075, 7.458], [6.843, 5.748, 9.043], [10.213, 4.284, 9.41], [3.161, 2.83, 12.997], [10.464, 5.013, 12.598], [9.876, 7.841, 5.519], [8.093, 5.905, 5.356], [1.946, 1.483, 11.111], [2.8, 4.302, 5.285], [1.184, 4.244, 7.358], [7.823, 6.82, 18.306], [7.026, 1.712, 10.863], [1.263, 6.417, 9.154], [2.683, 2.233, 8.557], [7.767, 9.887, 12.372], [3.996, 3.187, 8.746], [3.769, 3.446, 10.372], [3.598, 0.368, 7.57], [8.024, 10.09, 8.314], [1.68, 6.948, 10.644], [3.289, 6.887, 10.507], [4.524, 2.376, 5.881], [1.084, 0.961, 5.649], [5.212, 10.276, 5.564], [9.383, 9.387, 5.76], [8.863, 9.426, 11.271], [9.184, 4.424, 11.734], [2.082, 9.854, 15.514], [1.238, 4.073, 5.746], [2.177, 0.593, 8.359], [4.113, 4.438, 7.538], [10.236, 0.148, 14.356], [6.049, 7.687, 5.55], [5.065, 7.701, 12.314], [2.629, 0.649, 5.168], [8.248, 6.136, 9.755], [6.062, 1.808, 12.2], [6.734, 9.429, 7.55], [9.28, 9.691, 7.366], [1.032, 0.646, 7.237], [5.894, 3.32, 12.602], [0.943, 5.889, 11.662], [1.297, 8.39, 11.168], [10.432, 10.447, 5.067], [4.257, 4.004, 5.98], [8.177, 9.434, 9.788], [8.36, 8.192, 14.508], [2.025, 3.234, 14.162], [10.102, 10.469, 11.242], [0.467, 5.274, 8.378], [1.105, 9.762, 14.275], [9.251, 7.916, 11.788], [4.579, 1.224, 11.623], [6.55, 6.152, 5.863], [5.534, 9.836, 23.121], [8.0, 8.417, 21.778], [2.985, 9.959, 23.234], [4.0, 8.635, 17.144], [6.321, 5.818, 14.176], [0.287, 1.2, 21.199], [6.005, 1.462, 15.714], [0.008, 9.987, 23.277], [9.836, 1.413, 22.924], [7.177, 1.91, 17.502], [0.205, 8.232, 21.173], [8.99, 2.84, 14.924], [9.603, 4.75, 22.791], [5.829, 10.421, 17.277], [0.657, 8.213, 14.034], [6.819, 10.387, 19.516], [1.324, 2.14, 15.099], [0.212, 4.809, 21.086], [3.096, 6.617, 23.162], [8.024, 4.565, 21.607], [5.38, 1.524, 19.055], [0.6, 3.076, 23.07], [8.469, 6.442, 23.252], [6.756, 10.021, 21.551], [4.107, 10.471, 19.081], [1.427, 6.512, 19.562], [5.362, 5.193, 21.088], [2.912, 3.271, 17.839], [5.564, 1.36, 21.315], [0.528, 8.2, 18.843], [4.239, 8.299, 22.672], [1.929, 3.072, 21.545], [4.825, 4.317, 14.004], [2.752, 8.326, 21.258], [1.641, 10.022, 21.628], [3.998, 6.778, 15.078], [4.291, 1.113, 22.925], [0.394, 1.02, 18.866], [4.501, 6.897, 18.763], [9.661, 8.092, 22.829], [0.409, 6.502, 23.133], [5.404, 8.511, 20.896], [2.83, 4.864, 21.317], [8.949, 1.578, 19.364], [5.817, 1.803, 23.933], [0.326, 4.911, 18.943], [6.029, 3.382, 15.312], [8.687, 3.022, 23.633], [6.965, 6.391, 21.734], [5.469, 5.074, 19.0], [8.075, 0.932, 22.203], [9.641, 9.638, 18.537], [4.359, 5.0, 22.826], [5.293, 8.833, 18.75], [0.827, 3.89, 13.302], [1.45, 9.925, 19.536], [9.257, 4.051, 17.977], [3.516, 3.077, 22.995], [7.726, 0.144, 15.548], [7.304, 8.32, 17.865], [1.27, 3.054, 19.403], [5.588, 6.829, 23.108], [2.769, 1.208, 21.403], [1.723, 6.526, 21.564], [3.262, 6.715, 17.034], [4.471, 2.011, 17.227], [6.048, 4.355, 23.612], [4.119, 3.204, 19.448], [3.433, 0.076, 16.841], [7.071, 6.532, 19.725], [7.998, 10.417, 17.704], [6.877, 2.87, 22.693], [9.455, 6.718, 18.505], [7.445, 9.681, 14.099], [8.148, 2.911, 18.616], [5.362, 7.254, 14.084], [9.856, 1.092, 17.005], [1.979, 10.171, 12.914], [5.85, 8.904, 14.463], [9.634, 7.628, 13.486], [3.04, 4.091, 15.064], [4.236, 4.84, 17.417], [10.108, 1.641, 15.338], [1.674, 4.883, 17.499], [7.923, 4.678, 15.474], [1.519, 7.696, 17.265], [4.22, 10.051, 13.277], [4.264, 0.718, 15.123], [1.342, 10.216, 11.194], [6.319, 0.918, 13.549], [4.22, 5.339, 12.382], [6.703, 3.378, 19.472], [7.054, 5.647, 17.471], [2.013, 1.359, 17.642]]}, "structure_after_r2SCAN": {"cell_angstrom": [10.5, 10.5, 29.0], "elements": "Si Si O O Si O Si O Si Si O O O O O O Si O O Si O O Si O O O O O Si O O O O Si O O Si Si O O Si O Si Si O O Si Si O O O O O O Si O O O O O O O Si O O Si O Si Si O O Si O O O O O O Hf O Hf O O O Hf O O O O O O O Hf O O Hf O O O Hf O Hf Hf Hf Hf O Hf O Hf Hf O Hf O O O O O Hf O O Hf Hf O O Hf Hf O O O O O O O O O Hf Hf O O O Hf O Hf Hf O Ge Ge Ge O O O Ge O O Ge O Ca O Ca O Ge O O O O O", "tags": "0101000011100001110111100100111111100110000111000101011000111001111011102221111221112111112212221111212212212112212121122121211112111222112111121111111111111111111111", "positions_angstrom": [[4.026, 0.804, 6.037], [8.9, 4.714, 10.207], [7.85, 9.579, 5.191], [7.594, 3.95, 9.395], [6.425, 9.243, 5.948], [7.815, 1.216, 8.404], [9.622, 6.257, 5.866], [5.628, 2.714, 8.684], [4.604, 6.535, 11.268], [3.3, 2.361, 11.381], [9.77, 5.962, 13.707], [0.784, 2.546, 5.346], [5.471, 4.987, 5.397], [0.204, 5.222, 5.165], [9.85, 6.064, 7.484], [5.65, 6.04, 10.027], [7.022, 2.306, 9.322], [1.999, 10.051, 9.493], [6.724, 6.075, 7.458], [6.861, 5.751, 9.043], [10.211, 4.295, 9.409], [3.222, 2.953, 12.902], [10.523, 5.065, 12.571], [9.876, 7.841, 5.519], [8.093, 5.905, 5.356], [1.975, 1.529, 11.068], [2.8, 4.302, 5.285], [1.184, 4.244, 7.358], [8.082, 7.072, 18.046], [7.106, 1.812, 10.838], [1.3, 6.421, 9.097], [2.693, 2.239, 8.523], [7.841, 9.96, 12.348], [3.995, 3.206, 8.725], [3.728, 3.552, 10.308], [3.598, 0.368, 7.57], [8.024, 10.09, 8.314], [1.694, 6.989, 10.583], [3.304, 6.982, 10.457], [4.524, 2.376, 5.881], [1.084, 0.961, 5.649], [5.212, 10.276, 5.564], [9.383, 9.387, 5.76], [8.908, 9.468, 11.242], [9.229, 4.44, 11.74], [2.319, 9.986, 15.341], [1.238, 4.073, 5.746], [2.177, 0.593, 8.359], [4.113, 4.438, 7.538], [10.354, 0.092, 14.217], [6.049, 7.687, 5.55], [5.167, 7.807, 12.18], [2.629, 0.649, 5.168], [8.254, 6.159, 9.777], [6.095, 1.995, 12.123], [6.734, 9.429, 7.55], [9.28, 9.691, 7.366], [1.032, 0.646, 7.237], [5.909, 3.521, 12.467], [0.953, 5.919, 11.577], [1.235, 8.411, 11.076], [10.432, 10.447, 5.067], [4.257, 4.004, 5.98], [8.178, 9.436, 9.78], [8.52, 8.236, 14.524], [2.131, 3.269, 14.099], [10.136, 10.518, 11.14], [0.467, 5.274, 8.378], [1.272, 9.778, 14.188], [9.29, 7.972, 11.79], [4.636, 1.371, 11.515], [6.55, 6.152, 5.863], [5.861, 10.145, 22.865], [8.327, 8.726, 21.522], [3.311, 10.269, 22.978], [4.218, 8.876, 16.963], [6.434, 5.955, 14.019], [0.623, 1.512, 20.946], [6.222, 1.64, 15.517], [0.334, 10.296, 23.021], [10.163, 1.722, 22.668], [7.459, 2.126, 17.274], [0.534, 8.525, 20.924], [9.071, 2.873, 14.65], [9.93, 5.06, 22.535], [6.053, 10.643, 17.044], [0.832, 8.212, 13.988], [7.096, 10.685, 19.271], [1.387, 2.081, 14.836], [0.532, 5.128, 20.827], [3.422, 6.926, 22.906], [8.351, 4.874, 21.351], [5.645, 1.825, 18.841], [0.926, 3.385, 22.815], [8.796, 6.752, 22.996], [7.082, 10.33, 21.295], [4.384, 10.746, 18.874], [1.731, 6.803, 19.294], [5.704, 5.453, 20.85], [3.182, 3.572, 17.524], [5.891, 1.67, 21.059], [0.754, 8.498, 18.651], [4.566, 8.608, 22.416], [2.256, 3.381, 21.289], [4.92, 4.475, 13.97], [3.079, 8.635, 21.002], [1.967, 10.332, 21.372], [4.098, 6.891, 14.926], [4.618, 1.422, 22.669], [0.653, 1.328, 18.647], [4.734, 7.152, 18.592], [9.988, 8.401, 22.573], [0.736, 6.812, 22.877], [5.731, 8.806, 20.652], [3.156, 5.173, 21.061], [9.28, 1.992, 19.197], [6.144, 2.112, 23.677], [0.59, 5.203, 18.692], [6.223, 3.572, 15.155], [9.013, 3.332, 23.377], [7.292, 6.7, 21.478], [5.725, 5.342, 18.76], [8.402, 1.242, 21.947], [9.849, 9.928, 18.453], [4.685, 5.309, 22.57], [5.543, 9.091, 18.532], [0.962, 4.063, 13.332], [1.732, 10.23, 19.266], [9.55, 4.317, 17.626], [3.842, 3.386, 22.739], [7.943, 0.295, 15.356], [7.554, 8.571, 17.617], [1.56, 3.378, 19.133], [5.914, 7.138, 22.852], [3.096, 1.517, 21.147], [2.049, 6.836, 21.308], [3.424, 6.982, 16.925], [4.732, 2.247, 17.029], [6.374, 4.665, 23.357], [4.397, 3.515, 19.178], [3.634, 0.317, 16.689], [7.336, 6.811, 19.465], [8.246, 10.625, 17.51], [7.203, 3.179, 22.437], [9.708, 6.982, 18.275], [7.615, 9.686, 14.061], [8.433, 3.202, 18.324], [5.462, 7.376, 13.942], [10.04, 1.242, 16.797], [2.103, 10.148, 12.788], [5.982, 9.011, 14.351], [9.775, 7.697, 13.462], [3.169, 3.994, 15.107], [4.511, 5.128, 17.143], [10.168, 1.66, 15.085], [1.94, 5.222, 17.246], [8.131, 4.818, 15.275], [1.696, 8.017, 17.05], [4.344, 10.208, 13.214], [4.416, 0.957, 14.971], [1.37, 10.238, 11.148], [6.397, 1.109, 13.426], [4.207, 5.484, 12.374], [6.989, 3.681, 19.172], [7.316, 5.904, 17.212], [2.232, 1.669, 17.375]]}, "run_times": ["melt and quench of 2 cells with the learned potential PET-MAD, 64 runs (166 atoms): 2,285 to 4,811 s each on 4 vCPUs (AMD EPYC, Intel Xeon).", "r²SCAN relaxation, 128 runs (166 atoms): 95 to 694 s each on 16 vCPUs (AMD EPYC, Intel Xeon).", "HSE06 single point, 4 runs (166 atoms): 393 to 558 s each on 16 vCPUs (AMD EPYC)."]}